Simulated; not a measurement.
{"formula": "Cs2SnI6", "space_group": "Fm-3m", "property": "formation and cohesive energy", "units": {"formation energy": "eV per atom", "cohesive energy": "eV per atom"}, "notes": ["The measured volume is a single paper's, mostly at room temperature, and other papers' can differ from it by 1 or 2%.", "These energies are for 0 K, without zero-point motion, and without spin–orbit coupling unless their method names it.", "The starting structure is a measured one from the Crystallography Open Database, with 9 atoms in the primitive cell.", "A method without structure_from relaxed the crystal itself. Its time sums all of its runs on this crystal, with any search of magnetic orders. A method with structure_from starts from that ground state, whose runs its time leaves out, and so does one with relaxed_again_from, which then relaxes the crystal by its own method. Runs on elements and free atoms, which many crystals share, are mostly left out too. Machines differ, so like runs' times can differ severalfold. K-points are counted before symmetry."], "calculated": {"the local density approximation": [{"method": "LDA", "program": "our DFT code", "notes": ["Its PAW files were made for PBE, and in tests two programs' LDA formation energies typically differed by 0.01 eV per atom, and by 0.02 in oxides."], "values": {"formation energy": -0.92}, "vCPU_hours": 0.092, "longest_run": "Our DFT code, LDA relaxation (9 atoms, 5×5×5 k-mesh, 6 steps): 16 s on 4 vCPUs (Intel Xeon)"}], "GGAs": [{"method": "AM05", "program": "VASP 6.6.1", "values": {"formation energy": -0.9}}, {"method": "BLYP", "program": "our DFT code", "values": {"formation energy": -0.918}, "vCPU_hours": 0.077, "longest_run": "Our DFT code, BLYP relaxation (9 atoms, 5×5×5 k-mesh, 6 steps): 18 s on 4 vCPUs (Intel Xeon)"}, {"method": "PBE", "program": "VASP 6.6.1", "values": {"formation energy": -0.923}}, {"method": "PBE", "program": "our DFT code", "values": {"formation energy": -0.926}, "vCPU_hours": 0.058, "longest_run": "Our DFT code, PBE relaxation (9 atoms, 4×4×4 k-mesh, 6 steps): 14 s on 4 vCPUs (Intel Xeon)"}, {"method": "PBEsol", "program": "our DFT code", "values": {"formation energy": -0.916}, "vCPU_hours": 0.09, "longest_run": "Our DFT code, PBEsol single point with band energies (9 atoms, 5×5×5 k-mesh, bands at 83 k-points): 20 s on 4 vCPUs (Intel Xeon)"}, {"method": "PBEsol", "program": "VASP 6.6.1", "values": {"formation energy": -0.913}}, {"method": "revPBE", "program": "our DFT code", "values": {"formation energy": -0.917}, "vCPU_hours": 0.066, "longest_run": "Our DFT code, revPBE relaxation (9 atoms, 4×4×4 k-mesh, 6 steps): 17 s on 4 vCPUs (Intel Xeon)"}, {"method": "RPBE", "program": "our DFT code", "values": {"formation energy": -0.922}, "vCPU_hours": 0.068, "longest_run": "Our DFT code, RPBE relaxation (9 atoms, 4×4×4 k-mesh, 6 steps): 14 s on 4 vCPUs (Intel Xeon)"}], "GGAs with dispersion forces": [{"method": "BEEF-vdW", "program": "VASP 6.6.1", "values": {"formation energy": -0.967}}, {"method": "optB86b-vdW", "program": "VASP 6.6.1", "values": {"formation energy": -0.959}}, {"method": "optB88-vdW", "program": "VASP 6.6.1", "values": {"formation energy": -0.975}}, {"method": "PBE+D3", "program": "our DFT code", "values": {"formation energy": -0.938}, "vCPU_hours": 0.091, "longest_run": "Our DFT code, PBE+D3 single point with band energies (9 atoms, 5×5×5 k-mesh, bands at 83 k-points): 16 s on 4 vCPUs (Intel Xeon)"}, {"method": "rev-vdW-DF2", "program": "VASP 6.6.1", "values": {"formation energy": -0.945}}, {"method": "revPBE+D3", "program": "our DFT code", "values": {"formation energy": -0.934}, "vCPU_hours": 0.064, "longest_run": "Our DFT code, revPBE+D3 relaxation (9 atoms, 4×4×4 k-mesh, 5 steps): 13 s on 4 vCPUs (Intel Xeon)"}, {"method": "rVV10", "program": "VASP 6.6.1", "values": {"formation energy": -0.93}}, {"method": "vdW-DF-cx", "program": "VASP 6.6.1", "values": {"formation energy": -0.95}}, {"method": "vdW-DF2", "program": "VASP 6.6.1", "values": {"formation energy": -0.957}}, {"method": "vdW-DF3-opt2", "program": "VASP 6.6.1", "values": {"formation energy": -0.94}}], "meta-GGAs": [{"method": "LAK", "program": "VASP 6.6.1", "values": {"formation energy": -1.019}}, {"method": "MS2", "program": "VASP 6.6.1", "values": {"formation energy": -0.981}}, {"method": "r²SCAN", "program": "our DFT code", "values": {"formation energy": -1.076, "cohesive energy": 2.43}, "vCPU_hours": 0.071, "longest_run": "Our DFT code, r²SCAN relaxation (9 atoms, 4×4×4 k-mesh, 6 steps): 16 s on 4 vCPUs (Intel Xeon)"}, {"method": "r²SCAN", "program": "VASP 6.6.1", "values": {"formation energy": -1.075, "cohesive energy": 2.42}}, {"method": "r²SCAN", "program": "ABINIT 10.8.3", "values": {"formation energy": -1.078}}, {"method": "r²SCAN+D3", "program": "our DFT code", "values": {"formation energy": -1.08}, "vCPU_hours": 0.074, "longest_run": "Our DFT code, r²SCAN+D3 relaxation (9 atoms, 4×4×4 k-mesh, 5 steps): 16 s on 4 vCPUs (Intel Xeon)"}, {"method": "r²SCAN+D4", "program": "our DFT code", "values": {"formation energy": -1.07}, "vCPU_hours": 0.072, "longest_run": "Our DFT code, r²SCAN+D4 relaxation (9 atoms, 4×4×4 k-mesh, 4 steps): 14 s on 4 vCPUs (Intel Xeon)"}, {"method": "r²SCAN+rVV10", "program": "our DFT code", "values": {"formation energy": -1.081, "cohesive energy": 2.61}, "vCPU_hours": 0.11, "longest_run": "Our DFT code, r²SCAN+rVV10 relaxation (9 atoms, 4×4×4 k-mesh, 5 steps): 18 s on 4 vCPUs (Intel Xeon)"}, {"method": "SCAN", "program": "VASP 6.6.1", "values": {"formation energy": -1.019}}, {"method": "r²SCAN+rVV10, corrected for spin–orbit coupling", "program": "our DFT code", "structure_from": "r²SCAN+rVV10", "spin_orbit_shift_from": {"formation energy": "r²SCAN+rVV10+SOC in our DFT code"}, "values": {"formation energy": -1.075}, "vCPU_hours": 0.076, "longest_run": "Our DFT code, r²SCAN+rVV10+SOC single point with band energies (9 atoms, 3×3×3 k-mesh, with a search for the band edges over many further k-points): 10 s on 16 vCPUs (Intel Xeon)"}, {"method": "r²SCAN, corrected for spin–orbit coupling", "program": "our DFT code", "structure_from": "r²SCAN", "spin_orbit_shift_from": {"formation energy": "r²SCAN+SOC in our DFT code"}, "values": {"formation energy": -1.072}, "vCPU_hours": 0.058, "longest_run": "Our DFT code, r²SCAN+SOC single point with band energies (9 atoms, 3×3×3 k-mesh, bands at 6 k-points): 12 s on 4 vCPUs (AMD EPYC)"}], "hybrid functionals": [{"method": "B3LYP", "program": "our DFT code", "values": {"formation energy": -1.013}, "vCPU_hours": 0.47, "longest_run": "Our DFT code, B3LYP relaxation (9 atoms, 3×3×3 k-mesh, 5 steps): 78 s on 16 vCPUs (Intel Xeon)"}, {"method": "HSE06", "program": "our DFT code", "values": {"formation energy": -1.023}, "vCPU_hours": 0.52, "longest_run": "Our DFT code, HSE06 relaxation (9 atoms, 3×3×3 k-mesh, 5 steps): 62 s on 16 vCPUs (Intel Xeon)"}, {"method": "HSE06", "program": "VASP 6.6.1", "values": {"formation energy": -1.025}}, {"method": "HSE06+D3", "program": "our DFT code", "values": {"formation energy": -1.061}, "vCPU_hours": 0.5, "longest_run": "Our DFT code, HSE06+D3 relaxation (9 atoms, 3×3×3 k-mesh, 5 steps): 31 s on 16 vCPUs (AMD EPYC)"}, {"method": "HSEsol", "program": "our DFT code", "values": {"formation energy": -1.023}, "vCPU_hours": 0.71, "longest_run": "Our DFT code, HSEsol relaxation (9 atoms, 3×3×3 k-mesh, 5 steps): 97 s on 16 vCPUs (AMD EPYC)"}, {"method": "PBE0", "program": "our DFT code", "values": {"formation energy": -1.036}, "vCPU_hours": 0.72, "longest_run": "Our DFT code, PBE0 relaxation (9 atoms, 3×3×3 k-mesh, 5 steps): 95 s on 16 vCPUs (Intel Xeon)"}, {"method": "r²SCAN0", "program": "our DFT code", "values": {"formation energy": -1.122}, "vCPU_hours": 0.38, "longest_run": "Our DFT code, r²SCAN0 single point (9 atoms, 4×4×4 k-mesh): 34 s on 16 vCPUs (AMD EPYC)"}, {"method": "r²SCANh", "program": "our DFT code", "values": {"formation energy": -1.098}, "vCPU_hours": 0.42, "longest_run": "Our DFT code, r²SCANh relaxation (9 atoms, 3×3×3 k-mesh, 4 steps): 45 s on 16 vCPUs (AMD EPYC)"}, {"method": "HSE06, corrected for spin–orbit coupling", "program": "our DFT code", "structure_from": "HSE06", "spin_orbit_shift_from": {"formation energy": "r²SCAN+SOC in our DFT code"}, "values": {"formation energy": -1.017}, "vCPU_hours": 0.22, "longest_run": "Our DFT code, HSE06+SOC single point (9 atoms, 2×2×2 k-mesh): 39 s on 16 vCPUs (Intel Xeon)"}]}, "without_a_value": [{"methods": ["revTPSS in VASP"], "why": "Our set-up doesn't run it."}, {"methods": ["r²SCAN-L in VASP"], "why": "Our set-up doesn't run it."}, {"methods": ["OFR2 in VASP"], "why": "Our set-up doesn't run it."}]}